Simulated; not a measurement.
{"formula": "La8CoNiIr2", "space_group": "Cmmm", "property": "electric field gradients and quadrupole couplings", "method": {"name": "r²SCAN", "program": "our DFT code", "known_error": "These runs use's own PAW data, which differ from the ground state's."}, "notes": ["The gradients are for atoms at rest. Vzz is the tensor's principal value of largest size. A coupling is the size of eQVzz/h, for the isotope's tabulated quadrupole moment Q (Stone, IAEA, INDC(NDS)-0833, 2021). A site's number counts its element's sites in the structure's order.", "Spin–orbit coupling is left out, which can move the gradients at and beside Ir. In our tests it moved some heavy elements' by next to nothing, and Bi's in Bi₂Se₃ by over half.", "The remaining notes are on the crystal's structure and ground state.", "r²SCAN puts the magnetic metals Cr, Fe and Co too low in energy beside many of their compounds, so one that has been made can seem unstable, most of all where that element is among its competing phases."], "caution": "Some of these results are doubtful; see the notes after them.", "structure": {"cell": {"a": 9.458, "b": 9.85, "c": 8.438}, "sites": [["La", "4i", 0, 0.3081, 0], ["La", "4j", 0, 0.3107, 0.5], ["La", "8o", 0.1845, 0, 0.2431], ["Co", "2a", 0, 0, 0], ["Ni", "2d", 0, 0, 0.5], ["Ir", "4l", 0, 0.5, 0.2502]], "relaxed_in": "r²SCAN", "starting_structure": "a calculated one from the Alexandria database"}, "values": {"sites": {"La1": {"Vzz_1e21_V_per_m2": -7.88, "asymmetry": 0.55, "isotope": "139La", "quadrupole_coupling_size_MHz": 39.3, "highest_NQR_line_MHz": 8.15}, "La2": {"Vzz_1e21_V_per_m2": -8.24, "asymmetry": 0.53, "isotope": "139La", "quadrupole_coupling_size_MHz": 41.0, "highest_NQR_line_MHz": 8.54}, "La3": {"Vzz_1e21_V_per_m2": -1.04, "asymmetry": 0.53, "isotope": "139La", "quadrupole_coupling_size_MHz": 5.16, "highest_NQR_line_MHz": 1.07}, "Co": {"Vzz_1e21_V_per_m2": -8.06, "asymmetry": 0.24, "isotope": "59Co", "quadrupole_coupling_size_MHz": 81.9, "highest_NQR_line_MHz": 17.4}, "Ni": {"Vzz_1e21_V_per_m2": -6.86, "asymmetry": 0.6, "isotope": "61Ni", "quadrupole_coupling_size_MHz": 26.9, "highest_NQR_line_MHz": 14.2}, "Ir": {"Vzz_1e21_V_per_m2": -27.0, "asymmetry": 0.34, "Vzz_axis": "along a (towards a neighbouring La)", "isotope": "191Ir", "quadrupole_coupling_size_MHz": 532, "highest_NQR_line_MHz": 271}}}, "ground_state": {"method": "r²SCAN", "program": "our DFT code", "energy_above_hull_meV_per_atom": 55, "magnetic_order": "none"}, "notes_on_the_results": {"notes": ["By Löwdin's projections in our DFT code, Ir's d orbitals hold 8.09 electrons, and dxy + dx²−y² − (dxz + dyz)/2 − dz² is 0.00, with z along the axis of Vzz. These counts move charge from anions to cations, so they compare only between sites with like neighbours, and to about 0.03 electron. A positive imbalance makes Vzz more positive, but uneven p orbitals, which aren't counted, often outweigh it.", "The gradient at Ir is less sure than the known error says.", "The gradient at Ni is less sure than the known error says. In our repeats of gradients over 0.3 × 10²¹ V/m² that passed our other checks, our DFT code's and VASP's sizes differed by over a quarter at 17 of 48 sites of Ni, against 4% of the sites of most other elements.", "At La1, La2, La3, Co and Ni, a coarser mesh of k-points may change the gradient by up to a quarter, or by 0.04 × 10²¹ V/m² where it is small."]}, "run_times": {"this_property": ["Our DFT code, r²SCAN single point with electric field gradients (12 atoms, 500 k-points): 80 s on 4 vCPUs (Intel Xeon).", "Our DFT code, r²SCAN single point with electric field gradients on a coarser k-mesh as a check (12 atoms, 240 k-points): 84 s on 4 vCPUs (Intel Xeon).", "Our DFT code, r²SCAN single point (12 atoms, 240 k-points): 24 s on 16 vCPUs (AMD EPYC).", "Together these used 17 vCPU-minutes."]}}